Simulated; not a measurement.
{"formula": "Ti2FeP", "space_group": "P2_1/m", "property": "electric field gradients and quadrupole couplings", "method": {"name": "r²SCAN", "program": "dft", "known_error": "In our tests on 74 crystals, none a known magnet or with a U, 83 quadrupole couplings lay typically 10% from the measured ones, but small ones can be far off, and in four salts with nearly degenerate d orbitals Fe's Mössbauer splittings were mostly 1.6 to 3 times too large."}, "notes": ["The gradients are for atoms at rest. Vzz is the tensor's principal value of largest size. A coupling is the size of eQVzz/h, for the isotope's tabulated quadrupole moment Q (Stone, IAEA, INDC(NDS)-0833, 2021). A site's number counts its element's sites in the structure's order.", "The gradients are those of the magnetic state, whose order, uneven filling of the orbitals or slight distortion can give a site a gradient or an asymmetry that the structure's symmetry forbids. Where it makes a site's atoms differ, the largest is given. An NQR line leaves out the hyperfine field of that order, which would split it.", "The remaining notes are on the crystal's structure and ground state.", "r²SCAN puts the magnetic metals Cr, Fe and Co too low in energy beside many of their compounds, so one that has been made can seem unstable, most of all where that element is among its competing phases.", "r²SCAN can give a metal moments that are too large, or that the real one lacks, and can choose the wrong order."], "caution": "Some of these results are doubtful; see the notes after them.", "values": {"sites": {"Ti1": {"Vzz_1e21_V_per_m2": 1.79, "asymmetry": 0.16, "Vzz_axis": "towards a neighbouring P", "isotope": "49Ti", "quadrupole_coupling_size_MHz": 10.7, "highest_NQR_line_MHz": 2.28}, "Ti2": {"Vzz_1e21_V_per_m2": -2.16, "asymmetry": 0.15, "Vzz_axis": "at 19° to its shortest bond (to Fe)", "isotope": "49Ti", "quadrupole_coupling_size_MHz": 12.9, "highest_NQR_line_MHz": 2.76}, "Fe": {"Vzz_1e21_V_per_m2": 3.99, "asymmetry": 0.6}, "P": {"Vzz_1e21_V_per_m2": 1.27, "asymmetry": 0.8}}}, "structure": {"cell": {"a": 4.96, "b": 3.418, "c": 7.084, "beta": 109.61}, "sites": [["Ti", "2e", 0.2115, 0.25, 0.4259], ["Ti", "2e", 0.7247, 0.25, 0.9314], ["Fe", "2e", 0.115, 0.25, 0.7844], ["P", "2e", 0.6303, 0.25, 0.2878]], "relaxed_in": "r²SCAN", "starting_structure": "a guess, made by putting other elements into a known structure and scaling its cell"}, "ground_state": {"method": "r²SCAN", "program": "dft", "energy_above_hull_meV_per_atom": 180, "magnetic_order": "antiferromagnetic"}, "notes_on_the_results": {"notes": ["At Fe and P, a coarser mesh of k-points may change the gradient by up to a quarter, or by 0.04 × 10²¹ V/m² where it is small."]}, "run_times": {"this_property": ["r²SCAN single point with electric field gradients, 2 runs (16 atoms, spin-polarised): 62 s (384 k-points) and 2.1 min (840 k-points) on 16 vCPUs (Intel Xeon)."]}}